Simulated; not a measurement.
{"formula": "Rb2Sb2Se3S", "space_group": "P1", "property": "point defect", "of": {"defect": "Sb vacancy", "site": ["Sb", "1a", 0.7319, 0.2567, 0.4662]}, "method": {"name": "r²SCAN+rVV10 supercell at one k-point, searched from several starting structures in PBEsol, corrected for its size, and set against HSE06's band edges", "program": "VASP 6.6.1, with our DFT code for the band edges and the permittivity, and pydefect 0.10.1 for the correction"}, "notes": ["Charges from +3 to −3 were calculated, in a supercell of 48 atoms whose images lie 12.6 Å apart. There, at one mean-value k-point, away from Γ, VASP relaxed 38 defect structures with PBEsol, and then, with r²SCAN+rVV10, the best at each charge that the defect held. A relaxation stops, often at its first step in the second functional, once it is predicted to gain under 4 meV more in the first or 8 meV in the second, and that gain is counted. One that runs out of steps may have up to 50 meV left. The size correction (after Kumagai and Oba) uses a static permittivity of 5 to 32 by axis. Of two sites it is on the one that is lowest at a charge of −3, by 0.09 eV in PBEsol. Its other charges were started only there, and on another site its levels may differ.", "The remaining notes are on the crystal's structure and ground state.", "The gap in r²SCAN+rVV10 is typically 20 to 30% too narrow, by our tests."], "caution": "Some of these results are doubtful; see the notes after them.", "values": {"host_band_gap_eV": 2.14, "stable_charges": null, "transition_levels": [{"charges": "-2/-3", "above_valence_band_eV": null, "below_conduction_band_eV": null}], "formation_energy_with_fermi_level_at_valence_band_top_eV": {"+1": 0.25, "-1": 2.28, "-2": null, "-3": 4.62}, "formation_energy_with_fermi_level_in_mid_gap_eV": null, "growth_for_these_energies": {"favours_the_defect": "most", "chemical_potentials_from_elements_at_0_K_eV": {"Sb": -0.71}, "in_equilibrium_with": ["the phases into which the crystal would decompose, in its place", "solid RbSbS₂ from the Materials Project", "solid RbSbSe₂ from the Materials Project", "solid Rb₃SbS₄ from the Materials Project", "solid RbSb₂Se₄ from the Materials Project"]}, "opposite_growth": {"chemical_potentials_from_elements_at_0_K_eV": {"Sb": 0.0}, "in_equilibrium_with": ["the phases into which the crystal would decompose, in its place", "elemental Sb"], "adds_to_formation_energy_eV": 0.71}}, "structure": {"cell": {"a": 6.63, "b": 6.794, "c": 7.117, "alpha": 113.72, "beta": 106.92, "gamma": 93.58}, "sites": [["Rb", "1a", 0, 0, 0], ["Rb", "1a", 0.3137, 0.7146, 0.4805], ["Sb", "1a", 0.5668, 0.44, 0.9929], ["Sb", "1a", 0.7319, 0.2567, 0.4662], ["Se", "1a", 0.3674, 0.2346, 0.5242], ["Se", "1a", 0.8017, 0.6285, 0.4579], ["Se", "1a", 0.9313, 0.4637, 0.9297], ["S", "1a", 0.5105, 0.0928, 0.0101]], "relaxed_in": "r²SCAN+rVV10", "starting_structure": "a calculated one from the Open Quantum Materials Database"}, "ground_state": {"method": "r²SCAN+rVV10", "program": "our DFT code", "energy_above_hull_meV_per_atom": 21, "magnetic_order": "none"}, "notes_on_the_results": {"notes": ["Aligned by the mean electrostatic potential, HSE06's valence-band top lies 0.22 eV below r²SCAN+rVV10's, and its conduction-band bottom 0.28 eV above r²SCAN+rVV10's, whose gap is 1.64 eV with the supercell's settings. These values leave out spin–orbit coupling, which narrows the ground state's gap by 0.05 eV. Unless it is said below, a deep level stays put while those edges move, so its depth changes by that edge's shift.", "The level (−2/−3) isn't settled: at a charge of −2, the search for a trapped hole found only one that has at most a quarter of its orbital on any one atom, and whose depth this method can't give. Such a carrier can still be a small polaron that one atom shares with its neighbours. By r²SCAN or r²SCAN+rVV10, with the self-interaction taken out, most that we examined had over two thirds of their orbital on seven atoms. Whatever that state's energy, the charges −1 and −3 cross 1.17 eV above the valence-band top and 0.97 eV below the conduction-band bottom.", "At a charge of −3, one Se atom nearby moves 1.6 Å away from the site, and then has 2 Sb at 2.69 to 2.97 Å and 3 Rb at 3.38 to 3.52 Å, while one other Se atom moves 1.1 Å away from the site. At a charge of −1, one Se atom nearby moves 1.9 Å, and then has 1 Se at 2.45 Å and 1 Sb at 2.63 Å, while one other Se atom moves 1.7 Å away from the site. At a charge of +1, one Se atom nearby moves 2.5 Å, into the empty site, and then has 2 Se at 2.37 to 2.63 Å and 1 S at 2.79 Å.", "At a charge of +3 it or the atoms near it can rearrange, but the best such structure that was found misses being stable by 0.32 eV where it comes nearest: one Se atom nearby moves 2.6 Å, into the empty site, and then has 3 Se at 2.40 to 2.90 Å, while one other Se atom moves 1.7 Å towards the site, and 4 atoms have between them formed 1 S–Se bond of 2.20 Å and 2 Se–Se bonds of 2.40 to 2.58 Å.", "These energies put the crystal 21 meV per atom above its competing phases of other formulas, which is within the functional's error, so it is taken as level with them, which narrows the chemical potentials' range or fixes them.", "The following capture's numbers are only for information, and aren't settled, since the energy of one of its two charges isn't. At a charge of 0 the defect can capture a hole from the valence-band top, which frees 1.17 eV. Its luminescence isn't settled, since with the atoms held the charge of +1 didn't stay on the defect, so these numbers are only for information. The atoms then rearrange, by 44.6 amu^½ Å in mass-weighted distance, and give 0.93 eV to phonons, so the emission peaks at 0.24 eV. Of that relaxation, 0.08 eV is the correction for the cell's size, mostly for the ions' polarisation beyond it. The motion and its forces are only those within the cell. An atom moves by 1.5 Å or more, so that distance is too long if a like site lies nearer. By the forces that set off that motion, the phonons' mean energy is 9 meV, and so the Huang–Rhys factor is 102. That makes the band 0.22 eV wide at half its height in the cold, and 0.52 eV at 300 K. The two states' parabolas cross 0.02 eV up, which is the classical barrier to capture without light. Any error in HSE06's gap passes into these energies. This capture is at the level (+1/0), 1.17 eV above the valence-band top and 0.97 eV below the conduction-band bottom. That isn't among the levels above, since the state at a charge of 0 misses being stable by 0.15 eV where it comes nearest. In that state, with one unpaired electron and 76% of the atoms' spin on three Se and one Sb, one Se atom nearby moves 2.5 Å, into the empty site, and then has 1 S at 2.33 Å, while one other Se atom moves 1.5 Å away from the site.", "At a charge of +3 and +1 at least one starting structure didn't settle, or rearranged the whole cell, and is left out. At a charge of −1 or above, the vacancy's holes can bond the anions around it in many ways. So further starting structures brought those anions together, or moved one towards the empty site. The most promising new structures, if any, were also relaxed in r²SCAN+rVV10, and count where it finds them clearly lower. A still lower one isn't ruled out.", "These further numbers aren't settled. A state at a charge of −2 isn't counted, since a carrier might trap itself more deeply. If it is counted, then by r²SCAN+rVV10's own states, at +3, +2, +1, 0, −1, −2 and −3, the metastable (−2/−3) lies 0.99 eV below the conduction-band bottom. At a charge of −2 the search for a trapped hole found one that is bound by 1.37 eV, but only 22% of it lies on its leading atom. The distortion that traps the hole costs 0.64 eV, so that its light would peak at 0.14 eV.", "Whether a charge more positive than −2 is stable isn't known, since that turns on an energy that this method can't give.", "These numbers aren't settled, and are only for information. The charges that came out stable are +1, −1 and −3. With the Fermi level at the valence-band top, the formation energy came out at 0.57 eV at a charge of +3, 0.52 eV at +2, 1.42 eV at 0 and 4.37 eV or less at −2. A bound isn't a run's energy, but that of the next charge with a weakly bound carrier added. Counted from the valence-band top, the runs put the level (+1/−1) at 1.02 eV and the level (−1/−3) at 1.17 eV. In mid-gap the formation energy came out at 1.21 eV.", "With the Fermi level less than 0.60 eV below the conduction-band bottom its energy is below zero, so it would form until it had pushed the Fermi level back.", "The size correction reaches 1.6 eV, so the energy at a charge of −3 is less sure. At a charge of +1 it has in effect become Se on Sb's site beside a vacancy of Se. No barrier to that change was calculated, so a plain vacancy may persist, with other levels. Only the nearest neighbours are listed, so longer bonds may be left out."], "on_the_method": {"known_error": "This sort of defect wasn't checked systematically, but donors' levels deeper than 0.1 eV were 0.4 eV from measured ones on average, and anion vacancies' 0.6 eV; formation energies were 0.5 eV off for Schottky and Frenkel pairs, nearly all in halides, and a like calculation of neutral oxygen vacancies was 0.8 eV off."}}, "run_times": {"this_property": ["Our DFT code, r²SCAN single point (8 atoms, 36 k-points): 9 s on 4 vCPUs (Intel Xeon).", "Our DFT code, r²SCAN single point (8 atoms, 150 k-points): 10 s on 16 vCPUs (Intel Xeon).", "Our DFT code, r²SCAN single point with band energies (8 atoms, 36 k-points, bands at 155 k-points): 17 s on 16 vCPUs (Intel Xeon).", "Our DFT code, r²SCAN single point with band energies, 4 runs (8 atoms): from 15 s (36 k-points, bands at 15 k-points) to 26 s (36 k-points, bands at 80 k-points) on 4 vCPUs (Intel Xeon), summing to 81 s.", "Our DFT code, HSE06 single point with band energies (8 atoms, 48 k-points, bands at 3 k-points): 3.4 min on 16 vCPUs (Intel Xeon).", "Our DFT code, r²SCAN DFPT Γ-point phonons, permittivity and Born charges with their ground state (8 atoms, 4×4×4 k-mesh, further k-points of its own for the field's response): 54 s on 16 vCPUs (AMD EPYC).", "pydefect, finite-size charge corrections, 54 runs: 1 to 3 s each on 4 vCPUs, summing to 87 s.", "Its runs, timed or not, include those on the perfect crystal, and any on an element, but not those behind its hull of competing phases."]}}